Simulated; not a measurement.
{"formula": "Ba3ZnPu2O9", "space_group": "P-3m1", "property": "band gap", "method": {"name": "HSE06, without phonons or spin–orbit coupling", "program": "dft", "known_error": "We have no test on such magnets, and in our tests on four magnetic dioxides of actinides HSE06 missed the measured gap by 0.3 eV on average."}, "notes": ["Whether the gap is direct is judged in the zone of the magnetic cell, which is twice as large as the crystal's primitive cell and folds its bands.", "Spin–orbit coupling, which is left out, splits a partly filled f shell, and may change this gap markedly.", "The remaining notes are on the crystal's structure and ground state.", "A partly filled 5f shell has several states in r²SCAN, and a calculation can end in one that is up to 0.1 eV per atom above the lowest, with another gap and another ranking of the magnetic orders.", "r²SCAN puts the filled 5f levels of plutonium too high and the empty ones too low, so the real gap may be much wider than r²SCAN's, as it was by 1.5 to 2 eV in our tests of three dioxides.", "r²SCAN can choose the wrong magnetic order, or give one to a crystal that really has none."], "caution": "The crystal's structure or ground state is in some doubt; see the notes after the results.", "values": {"band_gap_eV": 2.93, "gap_type": "indirect", "least_direct_gap_eV": 2.96, "band_gap_with_spin_orbit_eV": null}, "structure": {"cell": {"a": 5.994, "c": 7.395}, "sites": [["Ba", "1a", 0, 0, 0], ["Ba", "2d", "1/3", "2/3", 0.3462], ["Zn", "1b", 0, 0, 0.5], ["Pu", "2d", "1/3", "2/3", 0.8232], ["O", "3e", 0.5, 0, 0], ["O", "6i", 0.1673, 0.8327, 0.6661]], "relaxed_in": "r²SCAN", "starting_structure": "a calculated one from the Alexandria database"}, "ground_state": {"method": "r²SCAN", "program": "dft", "energy_above_hull_meV_per_atom": 10, "band_gap_eV": 1.08, "band_gap_with_spin_orbit_eV": 1.04, "magnetic_order": "antiferromagnetic"}, "notes_on_the_results": {"notes": ["HSE06 with spin–orbit coupling isn't set up here for magnets. The change that the coupling makes in r²SCAN would leave a gap of 2.89 eV, but what it does to this partly filled shell there needn't hold in HSE06.", "The remaining notes are on the crystal's structure and ground state.", "The ground state's moments on plutonium are the spins alone, without the orbital moments that spin–orbit coupling brings. The real moments on plutonium, and their order, may be quite different, or they may vanish."]}, "run_times": {"this_property": ["HSE06 single point with band energies, 2 runs (30 atoms, 36 k-points, bands at 3 k-points, spin-polarised): 7.8 to 78 min each on 32 vCPUs.", "PBEsol+U single point, 2 runs (30 atoms, 9 k-points, spin-polarised): 22 to 48 s each on 4 vCPUs (Intel Xeon).", "PBEsol+U search for the lowest filling of the orbitals (30 atoms, 9 k-points, spin-polarised, light settings): 22 min on 4 vCPUs (Intel Xeon).", "Together these used 47 vCPU-hours."]}}